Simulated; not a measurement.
{"step": "Si–Si + H₂ → Si–H + H–Si", "site": "one of the stack's own Si–Si bonds", "place": "0.7 Å into the Si₀.₅Ge₀.₅ from interface 2, relaxed Si₀.₅Ge₀.₅(001) under SiO₂", "stack": "SiO₂ on relaxed Si₀.₅Ge₀.₅(001)", "series": ["the reactions of one bond (at Si2–Si7, one of the stack's own Si–Si bonds) in a stack of SiO₂ on relaxed Si₀.₅Ge₀.₅(001), by the reagent"], "model": "The clean cell has 212 atoms and is 11.1 × 11.1 Å in the plane. It repeats 18 Å of Si₀.₅Ge₀.₅ and 12 Å of amorphous SiO₂, with no vacuum. In the plane the Si₀.₅Ge₀.₅ has r²SCAN's lattice constant (a = 5.550 Å). The alloy is ordered, but its atoms that bond to the film's anions are all Si, and those that bear H are Ge. Its band edges are those of a 16-atom cell, which in r²SCAN lay within 0.06 eV (about 10% of the gap) of the mean of six random 64-atom ones. The film is one small, fully bonded network of about 2.2 g/cm³, which stands in for the glass. The channel's atoms with one, two and three bonds to O number 5, 2 and 1 at interface 1, and 4, 3 and 2 at interface 2. The cell is one of 48 networks that were annealed by switching bonds under a model of springs, with four H atoms on chosen sorts of site. The learned potential PET-MAD relaxed the lowest, and r²SCAN chose among eight for a low energy, a clean gap, a small field in the channel and a usual density. The cell was aged until 47 anneals and pushes with PET-MAD proposed nothing that r²SCAN put 0.01 eV lower. r²SCAN then relaxed its atoms and its period. A real interface has many local structures, and this is only one.", "method": "Plane-wave PAW DFT in our DFT code, with waves that fade out about a cutoff of 510 eV and end at 561, the one k-point (¼, ¼, ¼) and 0.01 eV of Gaussian smearing. A model of springs sketched routes for this step, with its possible partners and the sides from which they meet. PET-MAD and another learned potential followed those, and proposed 2 routes. The meta-GGA r²SCAN took a single point at each one's top, and relaxed the ends of each, with all atoms free in a fixed lattice. It ran a climbing-image nudged elastic band of five inner images on 1 of them. The screened hybrid HSE06 then relaxed that route's ends and band again. The values in the double range-separated hybrid HISS are single points on HSE06's structures. The values in r²SCAN+rVV10 and the GGA RPBE are single points on r²SCAN's structures. The periodic images of each stage's fitted dipole are removed by this study's own model of layered dielectrics. Every functional's start, top and end were solved with a search for lower electronic states. This is one step at one site of one model, and another mechanism can be lower. The energies have no vibrations, tunnelling or temperature.", "known_errors": "Against 10 measured activation energies of H₂'s reaction with dangling bonds and of the H's loss, with zero-point terms, HSE06 was 0.35 eV off on average (16% of their size). That missed our marks, but beat predicting no change between like cases. The others' mean misses were: HISS 0.36 eV (17%), r²SCAN 0.39 eV (18%). At the Si and Ge of a channel, its barriers counted from H₂ in the gas were on average 0.33 eV too low (21%), and its energies to free an H atom 0.48 eV too high (18%). Some of the measured barriers count from H₂ dissolved in the oxide, which could move that first error by 0.1 eV (6%) either way. Those are all in Si, SiGe, SiC or SiO₂, and no other material's, passivant's or step's energy was checked. In 162 cases drawn at random, a wider search from another seed found a top over 0.1 eV lower in r²SCAN for 11, by up to 1.05 eV (65% of its barrier). In 124 cases, VASP's r²SCAN barrier on the same structures differed by 0.01 eV on average (0.9%).", "conventions": "The reaction energy is the end's less the start's. Each is this route's own local minimum, with the reactants or the products side by side, and their lowest form can lie well under it. Atoms keep their numbers in the clean stack, but for added ones and the site's own H, which follow those, and z runs across the layers. Each near atom is given in one periodic image, so a bond may cross the cell's edge. An IAO charge is an atom's charge in our DFT code's intrinsic atomic orbitals.", "bonds_in_HSE06": {"broken": ["Si2–Si7", "H213–H214"], "formed": ["Si2–H213", "Si7–H214"]}, "barrier_eV": {"HSE06": 2.07, "HISS": 2.26, "r²SCAN": 1.99, "r²SCAN+rVV10": 1.98, "RPBE": 1.9}, "reverse_barrier_eV": {"HSE06": 1.14, "HISS": 1.34, "r²SCAN": 1.09, "r²SCAN+rVV10": 1.07, "RPBE": 0.94}, "reaction_energy_eV": {"HSE06": 0.92, "HISS": 0.93, "r²SCAN": 0.9, "r²SCAN+rVV10": 0.91, "RPBE": 0.96}, "eV over the neutral site alone and H₂ in the gas": {"start": {"HSE06": 0.33, "HISS": 0.26, "r²SCAN": 0.26, "r²SCAN+rVV10": 0.16, "RPBE": 0.61}, "top": {"HSE06": 2.39, "HISS": 2.53, "r²SCAN": 2.25, "r²SCAN+rVV10": 2.15, "RPBE": 2.51}, "end": {"HSE06": 1.25, "HISS": 1.19, "r²SCAN": 1.16, "r²SCAN+rVV10": 1.07, "RPBE": 1.57}}, "agreement_of_the_functionals": {"spread_of_the_barrier": "0.36 eV, or 17% of HSE06's barrier", "all_give_the_reaction_energy_one_sign": true}, "paths": {"HSE06": {"distance_along_it_angstrom": [0.0, 1.03, 2.07, 3.54, 4.95, 6.06, 7.38], "uncorrected_energy_eV": [0.0, 0.01, 0.0, 0.2, 2.07, 1.1, 0.92], "lengths_angstrom": {"Si2–Si7": [2.43, 2.43, 2.43, 2.45, 2.82, 3.24, 3.24], "Si2–H213": [3.08, 3.2, 3.02, 2.63, 1.82, 1.57, 1.53], "Si7–H214": [3.07, 3.11, 3.17, 2.55, 1.63, 1.51, 1.49], "H213–H214": [0.74, 0.74, 0.74, 0.74, 1.17, 2.1, 2.02]}}, "r²SCAN": {"distance_along_it_angstrom": [0.0, 0.95, 1.96, 2.97, 3.84, 4.59, 5.35], "uncorrected_energy_eV": [0.0, 0.08, 0.46, 1.99, 1.13, 0.95, 0.9], "lengths_angstrom": {"Si2–Si7": [2.44, 2.44, 2.48, 2.82, 3.21, 3.25, 3.23], "Si2–H213": [3.12, 2.92, 2.43, 1.84, 1.57, 1.56, 1.54], "Si7–H214": [3.1, 2.72, 2.33, 1.63, 1.51, 1.5, 1.5], "H213–H214": [0.74, 0.74, 0.74, 1.17, 2.01, 2.11, 2.05]}}}, "hydrogen's_vibrations_in_r²SCAN": {"moving_atoms_with_all_others_held": ["H213", "H214"], "harmonic_modes_per_cm": {"start": [238, 263, 296, 400, 579, 4418], "top": ["1188i", 745, 857, 1042, 1602, 1701], "end": [536, 631, 908, 1105, 1816, 2054], "H₂ in the gas": [4437]}, "zero_point_energy_to_add_eV": {"barrier": {"H": -0.015, "D": -0.011}, "top_over_H₂_in_the_gas": {"H": 0.09, "D": 0.07}, "reverse_barrier": {"H": -0.068, "D": -0.048}, "reaction_energy": {"H": 0.053, "D": 0.038}}}, "rates": {"about": "Estimates as (kT/h) exp(−barrier/kT), with any zero-point term above, and with no entropy or tunnelling. They are for atoms that already lie as at that end, so the supply of a reactant isn't in them. A barrier under 0.15 eV has none, nor has a path with no top between its ends, or an end that is held or that lies over a dip. The isotope ratio is from the harmonic partition functions of the modes above. An error of 0.1 eV is a factor of 18 at 125 °C, and of 6 at 400 °C.", "forward at 125 °C": {"log10_per_second": {"HSE06": -13.1, "HISS": -15.5, "r²SCAN": -12.1, "r²SCAN+rVV10": -12.0, "RPBE": -10.9}, "spread_in_decades": 4.6, "rate_over_that_with_D_for_every_moving_H": 2.4}, "forward at 400 °C": {"log10_per_second": {"HSE06": -2.2, "HISS": -3.7, "r²SCAN": -1.6, "r²SCAN+rVV10": -1.6, "RPBE": -1.0}, "spread_in_decades": 2.7, "rate_over_that_with_D_for_every_moving_H": 2.2}, "reverse at 125 °C": {"log10_per_second": {"HSE06": -0.7, "HISS": -3.2, "r²SCAN": 0.0, "r²SCAN+rVV10": 0.2, "RPBE": 1.9}, "spread_in_decades": 5.1, "rate_over_that_with_D_for_every_moving_H": 2.1}, "reverse at 400 °C": {"log10_per_second": {"HSE06": 5.1, "HISS": 3.6, "r²SCAN": 5.5, "r²SCAN+rVV10": 5.6, "RPBE": 6.6}, "spread_in_decades": 3.0, "rate_over_that_with_D_for_every_moving_H": 1.7}}, "electrons_in_HSE06": {"gap of Si₀.₅Ge₀.₅, eV": 0.93, "start": {"iao_charges": {"H213": 0.01, "H214": -0.02, "Si2": 0.56, "Si7": 0.49}}, "top": {"iao_charges": {"H213": 0.04, "H214": -0.09, "Si2": 0.58, "Si7": 0.63}}, "end": {"iao_charges": {"H213": -0.16, "H214": -0.15, "Si2": 0.74, "Si7": 0.66}}}, "ends_in_HSE06": {"start": [{"atom": "H213", "bonds_angstrom": {"H214": 0.742}}, {"atom": "H214", "bonds_angstrom": {"H213": 0.742}}, {"atom": "Si2", "bonds_angstrom": {"O168": 1.659, "Si12": 2.391, "Ge13": 2.404, "Si7": 2.434}, "bond_angles_degrees": [99.6, 109.1, 110.5, 110.6, 110.9, 115.1]}, {"atom": "Si7", "bonds_angstrom": {"O180": 1.683, "Si16": 2.324, "Si15": 2.358, "Si2": 2.434}, "bond_angles_degrees": [100.0, 106.0, 106.0, 106.5, 112.0, 126.1]}], "end": [{"atom": "H213", "bonds_angstrom": {"Si2": 1.528}}, {"atom": "H214", "bonds_angstrom": {"Si7": 1.492}}, {"atom": "Si2", "bonds_angstrom": {"H213": 1.528, "O168": 1.638, "Si12": 2.348, "Ge13": 2.366}, "bond_angles_degrees": [89.0, 91.7, 112.1, 115.9, 118.7, 120.2]}, {"atom": "Si7", "bonds_angstrom": {"H214": 1.492, "O180": 1.681, "Si16": 2.363, "Si15": 2.372}, "bond_angles_degrees": [88.5, 94.0, 98.1, 98.6, 141.4, 150.0]}]}, "near_atoms_in_HSE06_angstrom": {"start": {"H214": [-1.43, 0.4, -0.23], "H213": [-1.5, -0.12, -0.76], "Si7": [0.89, -0.95, 1.27], "O180": [1.64, -1.1, -0.23], "O111": [-0.33, 1.98, 0.98], "Si15": [0.14, 1.06, 2.25], "O194": [-0.81, -1.29, -2.36], "Si2": [-1.03, -2.44, 1.21], "H109": [-3.15, 1.22, 0.61], "O168": [-1.34, -2.87, -0.36], "O210": [-0.56, 1.22, -3.12], "Si138": [-0.6, -2.8, -1.8], "Si4": [-0.73, 3.4, 0.3], "O191": [-0.77, 3.23, -1.33], "Si126": [2.2, -2.48, -0.91], "Si125": [-0.59, -0.32, -3.63], "O161": [0.95, -3.2, -1.63], "Si118": [-1.3, 2.63, -2.76], "Si16": [2.47, -1.6, 2.84], "Si12": [-2.88, -1.49, 2.39], "Ge20": [-1.49, -0.05, 3.74], "Ge3": [-4.1, 0.11, 1.05], "O177": [-2.9, 2.42, -2.56], "O157": [2.81, -3.43, 0.27], "Ge13": [-0.11, -4.31, 2.42], "Si6": [3.8, -2.79, 1.43], "Si21": [1.2, -3.08, 4.06], "Ge31": [-0.22, -1.57, 5.24]}, "top, those over 0.1 Å from the start": {"H214": [0.0, 0.0, 0.0], "H213": [-0.49, -0.93, 0.52], "Si7": [1.01, -0.68, 1.08], "O180": [1.86, -1.17, -0.27], "O111": [-0.51, 2.03, 1.12], "Si15": [0.07, 1.11, 2.35], "O194": [-0.81, -1.28, -2.23], "Si2": [-1.15, -2.49, 1.19], "H109": [-3.02, 1.06, 0.47], "O168": [-1.43, -2.99, -0.37], "Si126": [2.26, -2.6, -0.93], "O161": [0.92, -3.25, -1.54], "Si16": [2.48, -1.59, 2.71], "O157": [2.9, -3.55, 0.24], "Si21": [1.2, -2.99, 4.01]}, "end, those over 0.1 Å from the start": {"H214": [-0.1, -0.63, 0.13], "H213": [-0.26, -1.74, 1.81], "Si7": [1.12, -0.63, 0.99], "O180": [2.17, -0.9, -0.3], "O111": [-0.43, 1.98, 0.99], "O194": [-0.93, -1.14, -2.24], "Si2": [-1.33, -2.72, 1.35], "H109": [-2.96, 1.07, 0.58], "Si138": [-0.62, -2.64, -1.7], "Si126": [2.36, -2.38, -0.96], "O161": [0.95, -2.92, -1.5], "Si16": [2.42, -1.63, 2.69], "Si12": [-3.02, -1.52, 2.46], "O157": [2.91, -3.42, 0.17], "Ge13": [-0.16, -4.45, 2.46]}}, "run_times": ["r²SCAN relaxation in our DFT code (212 atoms): 49 s on 16 vCPUs (AMD EPYC).", "r²SCAN single point with a search for lower states in our DFT code, 4 runs (212 to 214 atoms): 128 to 373 s each on 16 vCPUs (AMD EPYC, Intel Xeon).", "sketches of the reaction's routes from a model of springs: 3 s on 2 vCPUs (Intel Xeon).", "searches for saddles and their ends with a learned potential, and not DFT (214 atoms): 45 s on one shared H100.", "r²SCAN single point in our DFT code, 2 runs (214 atoms): 69 to 141 s each on 16 vCPUs (Intel Xeon).", "r²SCAN relaxation of a reaction's end in our DFT code, 4 runs (214 atoms): 134 to 218 s each on 16 vCPUs (AMD EPYC 9755, Intel Xeon).", "search of the reaction's routes with the learned potential PET-MAD (214 atoms): 759 s on 16 vCPUs (AMD EPYC).", "r²SCAN elastic band in our DFT code (214 atoms): 2,217 s on 16 vCPUs (Intel Xeon).", "HSE06 relaxation in our DFT code (212 atoms): 384 s on 16 vCPUs (AMD EPYC).", "HSE06 single point with a search for lower states in our DFT code (212 atoms): 36 s on one H100.", "HSE06 relaxation of a reaction's end in our DFT code, 2 runs (214 atoms): 281 to 309 s each on 16 vCPUs (AMD EPYC).", "HSE06 elastic band in our DFT code (214 atoms): 2,307 s on 32 vCPUs (AMD EPYC).", "HSE06 single point with a search for lower states in our DFT code, 3 runs (214 atoms): 1,100 to 1,417 s each on 32 vCPUs (Intel Xeon).", "HISS single point with a search for lower states in our DFT code, 3 runs (214 atoms): 584 to 703 s each on 32 vCPUs (AMD EPYC, Intel Xeon).", "HISS single point with a search for lower states in our DFT code (212 atoms): 56 s on one H200.", "RPBE single point with a search for lower states in our DFT code, 4 runs (212 to 214 atoms): 116 to 186 s each on 16 vCPUs (AMD EPYC, Intel Xeon).", "r²SCAN+rVV10 single point with a search for lower states in our DFT code, 4 runs (212 to 214 atoms): 106 to 180 s each on 16 vCPUs (AMD EPYC, AMD EPYC 9755).", "r²SCAN displacements of hydrogen in our DFT code, 3 runs (214 atoms): 351 to 558 s each on 16 vCPUs (Intel Xeon)."]}